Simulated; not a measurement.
{"material": "amorphous Mg₀.₇Hf₀.₃O₁.₃ on monolayer MoS₂", "family": "amorphous insulators on monolayer channels", "design": {"channel": "MoS2", "host": "Mg", "guest": "Hf", "share": 0.3, "nitrogen": 0}, "what": "one periodic stack of amorphous Mg₀.₇Hf₀.₃O₁.₃ and monolayer MoS₂, with two interfaces", "formula": "Hf17Mg39Mo12H8O77S24", "method": "A stack is periodic, with one perfect trigonal prismatic sheet of 12 formula units between the two faces of a film of the insulator. The film was melted and quenched alone by the learned potential PET-MAD, with every mass set to 25 u, and four hydrogens on each face, which extra anions balance (two H₂O in an oxide). Restraints kept it within 21 Å, the anions apart, and each hydrogen on an anion near its face. That potential, with D3's dispersion, laid the sheet on the film and set the stack's height. Then r²SCAN+rVV10 relaxed its atoms for up to about eight steps at Γ, and r²SCAN at one other k-point lined up the sheet and the film's middle by the potentials at their atoms. The insulator's edges are medians over 6 cells of the glass alone, which PET-MAD quenched and r²SCAN relaxed. They are from PBE0 with 1/ε∞ of exact exchange, in one snapshot of PET-MAD's zero-point and 300 K vibrations. The sheet is cut from the 2H crystal, as r²SCAN+rVV10 relaxes that. Its edges are the free sheet's in HSE06, each moved as spin–orbit coupling moves r²SCAN's. The code is our DFT code, but for the crystal, the spin–orbit shifts and the glass's ε∞, which are VASP's.", "check_against_measurements": {"summary": "This method failed its check, against 20 barriers for holes by photoemission on MoS₂ and WS₂ of one or more layers. A change of insulator was 1.31 eV off (root mean square), where 0.5 was allowed and predicting no change gives 1.28. The values were 1.0 eV off, and the worst, one each of TiO₂ and ZnO, 2.5 eV. Three changes of channel on silica were 0.95 eV off, against 0.57. Six conduction edges by internal photoemission were from 0.4 eV too low to 1.4 eV too high. These figures are from before hydrogen was tethered to the anions in the melt. The channel's gap, which the barrier for electrons subtracts, is unchecked, as are the density, the permittivity and the bonds.", "properties": {}}, "caveats": ["The barriers rest on the dipoles of the film's faces, which the potential and the assumed amount of hydrogen set, and the standard errors leave that out. The potential feels no long-range field, and nothing keeps a film unpolarised. So a stack's barriers are for the film's middle, between faces whose own can differ by 2 eV. An insulator that is grown on a sheet may meet it quite differently, and its screening of the sheet's gap isn't included.", "A stack has a gap if r²SCAN gives it over 0.3 eV at its one k-point. The others are averaged in, and the mean is unsound if they are the majority.", "By our own rule, a cell is partly crystallised if its cations' strongest Bragg peak is over half a perfect crystal's. Glassy ones have 0.15 to 0.4 of it, and some lie between.", "The hybrid's gaps of these glasses can miss those of real films by about 2 eV either way. Silica's is 9.9 eV against a measured 8.9 (Afanas'ev and Stesmans, 2000).", "The quick quench leaves defects in some films, such as molecules of water, or silicon with under four anions."], "this_stack": {"electron_barrier_ev": 2.443, "hole_barrier_ev": 1.467, "r2scan_gap_at_one_k_point_ev": 1.545}, "mean_of_all_stacks": {"electron_barrier_ev": 3.022, "hole_barrier_ev": 0.886, "percent_with_a_gap": 100.0}, "partly_crystallised": false, "strongest_bragg_peak_of_the_cations": 0.247, "closest_pair_across_without_hydrogen": {"atoms": "S–O", "angstrom": 2.89}, "hydrogens_on_no_anion": 0, "oxygens_with_two_or_more_hydrogens": 0, "quench_ps": 14.7, "structure_from_learned_potential": {"lattice_angstrom": [[11.0, 0.0, 0.0], [-5.5, 9.526, 0.0], [0.0, 0.0, 24.136]], "sites_fractional": [["Mo", 0.1461, 0.6525, 0.0569], ["S", 0.8098, 0.3167, 0.993], ["S", 0.8134, 0.318, 0.1218], ["Mo", 0.3129, 0.9842, 0.0582], ["S", 0.9783, 0.6518, 0.9935], ["S", 0.98, 0.6505, 0.1225], ["Mo", 0.1455, 0.1517, 0.0578], ["S", 0.8124, 0.8169, 0.9935], ["S", 0.812, 0.8186, 0.1228], ["Mo", 0.314, 0.4848, 0.0568], ["S", 0.9788, 0.1495, 0.9923], ["S", 0.9771, 0.1513, 0.1204], ["Mo", 0.4801, 0.8184, 0.0579], ["S", 0.1469, 0.4856, 0.9919], ["S", 0.1454, 0.4845, 0.119], ["Mo", 0.4792, 0.3184, 0.0582], ["S", 0.1419, 0.9817, 0.9953], ["S", 0.1463, 0.9854, 0.1221], ["Mo", 0.6467, 0.652, 0.0582], ["S", 0.313, 0.3171, 0.993], ["S", 0.3117, 0.3189, 0.1222], ["Mo", 0.8114, 0.9832, 0.0573], ["S", 0.4815, 0.6529, 0.9933], ["S", 0.4792, 0.6512, 0.1221], ["Mo", 0.6462, 0.1508, 0.058], ["S", 0.3142, 0.8192, 0.9932], ["S", 0.3124, 0.8176, 0.1221], ["Mo", 0.8123, 0.4843, 0.058], ["S", 0.4806, 0.1519, 0.9944], ["S", 0.4797, 0.1518, 0.1226], ["Mo", 0.9769, 0.8161, 0.0588], ["S", 0.6458, 0.4851, 0.9937], ["S", 0.6461, 0.4853, 0.1227], ["Mo", 0.9775, 0.3169, 0.0558], ["S", 0.6457, 0.9846, 0.9933], ["S", 0.6466, 0.985, 0.1222], ["O", 0.6157, 0.0706, 0.6918], ["Hf", 0.8162, 0.5576, 0.3391], ["Mg", 0.7077, 0.812, 0.4398], ["O", 0.124, 0.0554, 0.3484], ["O", 0.2994, 0.2796, 0.2604], ["Mg", 0.4803, 0.3942, 0.2927], ["Mg", 0.9377, 0.1161, 0.7958], ["Mg", 0.0097, 0.9236, 0.4101], ["Mg", 0.4092, 0.6665, 0.3565], ["O", 0.3221, 0.6704, 0.5509], ["O", 0.628, 0.4998, 0.4139], ["Mg", 0.1043, 0.4498, 0.7646], ["O", 0.6136, 0.7912, 0.3712], ["Mg", 0.4295, 0.0707, 0.7059], ["O", 0.0345, 0.1514, 0.7215], ["Hf", 0.448, 0.4789, 0.4522], ["O", 0.6818, 0.952, 0.4848], ["O", 0.816, 0.5036, 0.5125], ["Mg", 0.5795, 0.3889, 0.7226], ["O", 0.1399, 0.8735, 0.2557], ["O", 0.758, 0.3894, 0.7416], ["Mg", 0.4267, 0.6134, 0.7314], ["O", 0.7873, 0.2408, 0.4824], ["Mg", 0.4048, 0.9489, 0.3553], ["O", 0.0422, 0.0665, 0.2328], ["O", 0.7824, 0.9303, 0.2783], ["O", 0.718, 0.8626, 0.7013], ["O", 0.5334, 0.4047, 0.5107], ["Mg", 0.7182, 0.9854, 0.6391], ["O", 0.6573, 0.3983, 0.2994], ["O", 0.2221, 0.2753, 0.6294], ["Hf", 0.1919, 0.5185, 0.4946], ["Mg", 0.3574, 0.4688, 0.6001], ["Hf", 0.5343, 0.8127, 0.5354], ["Mg", 0.9626, 0.3754, 0.2944], ["O", 0.1096, 0.3587, 0.335], ["O", 0.0891, 0.8119, 0.5284], ["Hf", 0.5873, 0.9409, 0.7573], ["Mg", 0.1873, 0.2035, 0.5182], ["O", 0.5658, 0.5276, 0.6066], ["O", 0.8454, 0.1867, 0.6186], ["O", 0.2416, 0.5956, 0.232], ["O", 0.7331, 0.8441, 0.5875], ["Mg", 0.1688, 0.7032, 0.27], ["Mg", 0.9526, 0.6699, 0.4681], ["O", 0.3586, 0.5961, 0.6546], ["Mg", 0.4902, 0.0441, 0.589], ["O", 0.2948, 0.4098, 0.5205], ["O", 0.3175, 0.3111, 0.4041], ["O", 0.5711, 0.6678, 0.4973], ["Hf", 0.2446, 0.102, 0.6362], ["O", 0.0384, 0.9629, 0.6315], ["O", 0.7805, 0.3811, 0.3926], ["Hf", 0.7359, 0.7397, 0.7749], ["O", 0.0348, 0.4668, 0.5526], ["O", 0.9868, 0.0863, 0.5364], ["Hf", 0.4476, 0.1519, 0.8349], ["O", 0.2735, 0.4399, 0.7599], ["Hf", 0.1094, 0.2211, 0.384], ["O", 0.3713, 0.7822, 0.724], ["O", 0.9881, 0.3122, 0.8201], ["O", 0.8566, 0.7942, 0.481], ["Hf", 0.6541, 0.3542, 0.4604], ["O", 0.8082, 0.7008, 0.294], ["O", 0.7459, 0.0911, 0.7948], ["O", 0.2219, 0.0562, 0.7218], ["O", 0.9123, 0.9167, 0.7941], ["Mg", 0.9751, 0.6451, 0.8337], ["O", 0.9015, 0.4692, 0.87], ["Mg", 0.323, 0.1306, 0.3944], ["O", 0.8675, 0.7154, 0.7094], ["O", 0.4637, 0.2445, 0.6638], ["Mg", 0.9352, 0.3785, 0.4279], ["Mg", 0.0402, 0.2621, 0.6556], ["Mg", 0.0018, 0.9468, 0.7142], ["O", 0.2629, 0.9058, 0.4168], ["Mg", 0.9882, 0.626, 0.5786], ["O", 0.4545, 0.562, 0.2994], ["Mg", 0.1378, 0.7096, 0.3835], ["Hf", 0.9417, 0.5525, 0.7], ["Mg", 0.8809, 0.115, 0.4777], ["O", 0.9938, 0.5639, 0.3107], ["O", 0.0707, 0.6112, 0.7674], ["O", 0.8006, 0.1917, 0.3005], ["Hf", 0.7119, 0.6943, 0.6489], ["O", 0.7787, 0.6291, 0.8318], ["Mg", 0.2399, 0.8067, 0.7768], ["O", 0.3389, 0.5792, 0.4315], ["Mg", 0.693, 0.5985, 0.5328], ["O", 0.2882, 0.0852, 0.8888], ["Mg", 0.6501, 0.7329, 0.2988], ["O", 0.4421, 0.9426, 0.5155], ["O", 0.9643, 0.7275, 0.392], ["Mg", 0.5912, 0.0598, 0.4569], ["O", 0.8475, 0.6922, 0.5931], ["O", 0.4128, 0.1185, 0.3248], ["O", 0.6198, 0.2299, 0.5646], ["O", 0.5974, 0.0475, 0.3778], ["Mg", 0.7358, 0.0044, 0.3461], ["O", 0.9066, 0.0436, 0.4044], ["O", 0.4369, 0.2802, 0.7805], ["O", 0.8288, 0.4418, 0.6301], ["Mg", 0.2464, 0.0893, 0.2811], ["Mg", 0.7792, 0.2616, 0.6865], ["Mg", 0.9461, 0.8955, 0.2765], ["O", 0.0358, 0.3224, 0.2299], ["O", 0.5236, 0.8862, 0.6105], ["Mg", 0.8897, 0.1171, 0.2462], ["Mg", 0.5244, 0.3287, 0.5869], ["Hf", 0.315, 0.7473, 0.6414], ["O", 0.2966, 0.7541, 0.3338], ["O", 0.5688, 0.7601, 0.7922], ["O", 0.9882, 0.3881, 0.6989], ["Mg", 0.7953, 0.2982, 0.8207], ["O", 0.135, 0.1639, 0.8254], ["Mg", 0.2481, 0.4265, 0.2664], ["Hf", 0.9387, 0.8932, 0.5549], ["Hf", 0.2333, 0.2426, 0.7584], ["O", 0.5947, 0.5771, 0.7205], ["Hf", 0.8297, 0.3209, 0.5644], ["O", 0.4368, 0.9992, 0.7845], ["O", 0.4801, 0.1656, 0.4508], ["O", 0.1276, 0.8313, 0.8313], ["O", 0.1048, 0.6709, 0.6468], ["O", 0.0748, 0.5769, 0.4462], ["O", 0.0611, 0.3072, 0.4534], ["Mg", 0.0944, 0.9784, 0.8462], ["O", 0.1682, 0.065, 0.4604], ["O", 0.3129, 0.1276, 0.5565], ["Mg", 0.6406, 0.2175, 0.3296], ["Hf", 0.2734, 0.9703, 0.494], ["O", 0.6268, 0.244, 0.8636], ["O", 0.3295, 0.9571, 0.6393], ["H", 0.1288, 0.1571, 0.2298], ["H", 0.1321, 0.8816, 0.2161], ["H", 0.3353, 0.6584, 0.2192], ["H", 0.0453, 0.368, 0.195], ["H", 0.2922, 0.0411, 0.9227], ["H", 0.8504, 0.4509, 0.9041], ["H", 0.718, 0.5378, 0.8475], ["H", 0.0251, 0.3446, 0.8567]]}, "structure_after_r2scan": {"lattice_angstrom": [[11.0, 0.0, 0.0], [-5.5, 9.526, 0.0], [0.0, 0.0, 24.136]], "sites_fractional": [["Mo", 0.1057, 0.6452, 0.0538], ["S", 0.7705, 0.3094, 0.9911], ["S", 0.7744, 0.3117, 0.1206], ["Mo", 0.273, 0.9781, 0.0548], ["S", 0.9375, 0.6444, 0.9902], ["S", 0.9402, 0.6444, 0.1199], ["Mo", 0.1056, 0.1442, 0.0553], ["S", 0.7722, 0.8103, 0.9902], ["S", 0.7721, 0.8105, 0.1202], ["Mo", 0.2727, 0.4772, 0.0545], ["S", 0.9388, 0.1433, 0.9901], ["S", 0.9373, 0.1435, 0.1192], ["Mo", 0.4391, 0.8106, 0.0549], ["S", 0.1059, 0.4774, 0.9892], ["S", 0.1059, 0.4795, 0.1173], ["Mo", 0.4388, 0.311, 0.0561], ["S", 0.1038, 0.9767, 0.9908], ["S", 0.1064, 0.9773, 0.1196], ["Mo", 0.606, 0.6441, 0.0551], ["S", 0.2729, 0.3098, 0.9904], ["S", 0.2712, 0.3113, 0.1203], ["Mo", 0.7716, 0.9764, 0.0549], ["S", 0.4398, 0.6443, 0.99], ["S", 0.439, 0.6435, 0.1195], ["Mo", 0.6064, 0.1443, 0.0566], ["S", 0.2737, 0.8124, 0.9896], ["S", 0.2718, 0.8104, 0.1192], ["Mo", 0.7724, 0.4772, 0.0556], ["S", 0.4428, 0.1465, 0.9922], ["S", 0.4383, 0.1437, 0.1211], ["Mo", 0.9383, 0.8105, 0.0554], ["S", 0.6052, 0.4765, 0.9908], ["S", 0.6061, 0.4781, 0.1205], ["Mo", 0.9386, 0.3108, 0.0542], ["S", 0.6057, 0.9785, 0.9907], ["S", 0.6054, 0.9757, 0.1204], ["O", 0.6293, 0.0725, 0.6941], ["Hf", 0.8275, 0.5625, 0.34], ["Mg", 0.7213, 0.8183, 0.4407], ["O", 0.125, 0.0524, 0.3455], ["O", 0.3115, 0.2825, 0.2591], ["Mg", 0.489, 0.3975, 0.2953], ["Mg", 0.9467, 0.117, 0.7976], ["Mg", 0.0197, 0.9244, 0.4114], ["Mg", 0.42, 0.6697, 0.3578], ["O", 0.3333, 0.675, 0.5525], ["O", 0.6409, 0.5041, 0.4139], ["Mg", 0.1133, 0.4524, 0.7656], ["O", 0.6247, 0.794, 0.3721], ["Mg", 0.4418, 0.0706, 0.7068], ["O", 0.0393, 0.1501, 0.7226], ["Hf", 0.4616, 0.4831, 0.4528], ["O", 0.6931, 0.9558, 0.4862], ["O", 0.8283, 0.5064, 0.5139], ["Mg", 0.5893, 0.3894, 0.7227], ["O", 0.1569, 0.8794, 0.2552], ["O", 0.7677, 0.3902, 0.743], ["Mg", 0.4376, 0.6151, 0.7331], ["O", 0.7996, 0.2445, 0.4829], ["Mg", 0.4154, 0.9517, 0.3555], ["O", 0.0479, 0.0679, 0.23], ["O", 0.7921, 0.9351, 0.2789], ["O", 0.7279, 0.8641, 0.703], ["O", 0.5452, 0.4073, 0.5105], ["Mg", 0.7286, 0.9881, 0.6411], ["O", 0.6672, 0.4033, 0.3006], ["O", 0.2382, 0.2805, 0.6374], ["Hf", 0.2049, 0.522, 0.4962], ["Mg", 0.3693, 0.4706, 0.603], ["Hf", 0.5468, 0.8154, 0.5366], ["Mg", 0.9728, 0.3781, 0.2953], ["O", 0.1188, 0.3581, 0.3354], ["O", 0.102, 0.8172, 0.5293], ["Hf", 0.5974, 0.9412, 0.759], ["Mg", 0.1985, 0.2063, 0.5166], ["O", 0.5769, 0.5276, 0.6073], ["O", 0.8552, 0.1892, 0.6191], ["O", 0.2543, 0.5995, 0.2304], ["O", 0.7435, 0.8469, 0.5886], ["Mg", 0.1794, 0.7057, 0.2701], ["Mg", 0.9662, 0.673, 0.4698], ["O", 0.3834, 0.6083, 0.6553], ["Mg", 0.503, 0.0482, 0.5892], ["O", 0.307, 0.4126, 0.5223], ["O", 0.3308, 0.3159, 0.4027], ["O", 0.5841, 0.6712, 0.498], ["Hf", 0.2559, 0.1026, 0.6373], ["O", 0.0499, 0.9659, 0.6322], ["O", 0.7944, 0.3852, 0.3929], ["Hf", 0.7452, 0.7404, 0.7755], ["O", 0.0471, 0.4688, 0.5537], ["O", 0.0004, 0.0899, 0.5375], ["Hf", 0.4516, 0.1546, 0.8351], ["O", 0.2816, 0.4415, 0.7596], ["Hf", 0.1204, 0.2217, 0.3846], ["O", 0.3807, 0.7879, 0.7254], ["O", 0.9964, 0.314, 0.8209], ["O", 0.8702, 0.7986, 0.482], ["Hf", 0.6674, 0.3578, 0.461], ["O", 0.8231, 0.7092, 0.2959], ["O", 0.7527, 0.089, 0.7989], ["O", 0.2307, 0.0545, 0.7233], ["O", 0.9226, 0.9172, 0.7952], ["Mg", 0.9805, 0.6403, 0.8355], ["O", 0.9055, 0.4636, 0.8726], ["Mg", 0.3387, 0.1368, 0.3958], ["O", 0.8779, 0.7171, 0.7102], ["O", 0.4761, 0.2436, 0.6642], ["Mg", 0.9483, 0.3809, 0.4287], ["Mg", 0.049, 0.2634, 0.6569], ["Mg", 0.0095, 0.9478, 0.7142], ["O", 0.2748, 0.9085, 0.4174], ["Mg", 0.9997, 0.6294, 0.58], ["O", 0.4638, 0.5665, 0.299], ["Mg", 0.1494, 0.7117, 0.3844], ["Hf", 0.9519, 0.5561, 0.7009], ["Mg", 0.8927, 0.1183, 0.4791], ["O", 0.0043, 0.567, 0.3103], ["O", 0.0788, 0.613, 0.769], ["O", 0.8096, 0.1951, 0.2997], ["Hf", 0.7202, 0.6948, 0.6496], ["O", 0.7859, 0.6261, 0.8319], ["Mg", 0.2474, 0.8095, 0.7781], ["O", 0.3518, 0.5837, 0.433], ["Mg", 0.7049, 0.6002, 0.5339], ["O", 0.2884, 0.0659, 0.8892], ["Mg", 0.6622, 0.737, 0.2996], ["O", 0.4522, 0.9455, 0.516], ["O", 0.9762, 0.7288, 0.3933], ["Mg", 0.6028, 0.0629, 0.4577], ["O", 0.8586, 0.6949, 0.5944], ["O", 0.4237, 0.1226, 0.3257], ["O", 0.6314, 0.2341, 0.5644], ["O", 0.6077, 0.0501, 0.3784], ["Mg", 0.7459, 0.0077, 0.3469], ["O", 0.9157, 0.0447, 0.4056], ["O", 0.4446, 0.2829, 0.7801], ["O", 0.8405, 0.4452, 0.6311], ["Mg", 0.26, 0.0928, 0.2812], ["Mg", 0.7896, 0.2655, 0.6865], ["Mg", 0.9618, 0.9082, 0.2821], ["O", 0.0459, 0.3261, 0.2297], ["O", 0.5362, 0.8919, 0.6111], ["Mg", 0.8984, 0.1206, 0.246], ["Mg", 0.5319, 0.3288, 0.5866], ["Hf", 0.328, 0.7519, 0.6417], ["O", 0.3075, 0.7563, 0.3336], ["O", 0.5778, 0.7599, 0.7934], ["O", 0.9984, 0.3902, 0.6999], ["Mg", 0.7996, 0.2957, 0.8206], ["O", 0.1493, 0.1665, 0.8253], ["Mg", 0.2565, 0.4272, 0.2663], ["Hf", 0.9486, 0.8957, 0.5564], ["Hf", 0.2412, 0.2446, 0.7568], ["O", 0.6056, 0.5782, 0.7217], ["Hf", 0.8414, 0.325, 0.565], ["O", 0.4479, 0.004, 0.7867], ["O", 0.493, 0.1696, 0.4516], ["O", 0.1347, 0.8264, 0.8354], ["O", 0.1166, 0.6722, 0.6483], ["O", 0.0872, 0.5788, 0.4473], ["O", 0.0743, 0.3081, 0.4541], ["Mg", 0.1, 0.9765, 0.8436], ["O", 0.1823, 0.0707, 0.4583], ["O", 0.3212, 0.1315, 0.5571], ["Mg", 0.6517, 0.2221, 0.3302], ["Hf", 0.2859, 0.9738, 0.4944], ["O", 0.6302, 0.2468, 0.8644], ["O", 0.3415, 0.9592, 0.6396], ["H", 0.1363, 0.1572, 0.2279], ["H", 0.1402, 0.8849, 0.2162], ["H", 0.3544, 0.6629, 0.2288], ["H", 0.0569, 0.376, 0.1957], ["H", 0.2742, 0.9781, 0.9043], ["H", 0.8366, 0.4419, 0.9012], ["H", 0.7216, 0.5314, 0.844], ["H", 0.0297, 0.347, 0.8578]]}, "definitions": "The barrier for holes is the channel's valence edge less the insulator's, and that for electrons is the insulator's conduction edge less the channel's. By our own rule, the glass's valence edge passes over one filled level for every 20 anions, which in oxides usually puts it 0.2 to 0.7 eV under the highest, and with nitrogen can put it further. Its conduction edge passes over up to as many empty levels that are spread over fewer than ten atoms.", "run_times": ["r²SCAN and HSE06 on the channel in our DFT code, 2 runs (3 to 12 atoms): 8 to 30 s each on 16 vCPUs (AMD EPYC, Intel Xeon).", "melt, quench and vibrations of the glass with PET-MAD, 6 runs (115 atoms): 2,476 to 5,601 s each on 4 vCPUs (AMD EPYC).", "r²SCAN relaxation of the glass in our DFT code, 6 runs (115 atoms): 113 to 581 s each on 16 vCPUs (AMD EPYC, Intel Xeon).", "levels of the glass in our DFT code, once with HSE06 and twice with dielectric-dependent PBE0, 6 runs (115 atoms): 352 to 670 s each on 16 vCPUs (AMD EPYC, Intel Xeon).", "melt and quench of the film with PET-MAD, 16 runs (141 atoms): 2,370 to 2,700 s each on 4 vCPUs (AMD EPYC).", "relaxation of the sheet on the film with PET-MAD and D3, 16 runs (177 atoms): 572 to 743 s each on 4 vCPUs (AMD EPYC).", "r²SCAN+rVV10 relaxation of the stack in our DFT code, 16 runs (177 atoms): 87 to 175 s each on 16 vCPUs (AMD EPYC, Intel Xeon)."]}